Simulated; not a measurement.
{"formula": "LaGaAl", "space_group": "Pnma", "property": "relaxed structure and formation energy", "method": {"name": "r²SCAN", "program": "dft", "known_error": "On alloys and other crystals with few anions or none in our tests, it missed measured formation enthalpies by 0.05 eV per atom and volumes by 1.5% on average. Its competing phases and elements may have used any of our builds. Put on one zero, their energies agreed within 0.13 meV per atom in nine of ten, but about one magnetic run in fifty ended in another state."}, "notes": ["A learned potential took the relaxation's first steps, and DFT finished it. No distortion of lower symmetry was looked for, except any that an order of spins or orbitals brings, so the crystal may be unstable against one.", "The hull is built from a list of measured and predicted phases of these elements, in the same method. Most of those were relaxed by a learned potential and then loosely by DFT, which in a few left the potential's cell as it was.", "The states at the Fermi level are averaged over about 0.1 eV.", "The formation energy is relative to double hcp La, α-Ga and fcc Al."], "values": {"formation_energy_eV_per_atom": -0.614, "energy_above_hull_meV_per_atom": 77, "cohesive_energy_eV_per_atom": 4.07, "band_gap_eV": 0.0, "states_at_fermi_level_per_eV_per_atom": 0.54, "unenhanced_sommerfeld_coefficient_mJ_per_K2_per_mol_of_atoms": 1.27, "density_g_per_cm3": 5.56, "volume_Å3_per_atom": 23.47, "magnetic_order": "none", "dimensions_of_bonding": 3, "is_polar": false, "nearest_neighbours_Å": {"Ga–Al": 2.62, "La–Ga": 3.21}, "neighbours": {"La": "5 Ga (2 at 3.21, 1 at 3.23 and 2 at 3.27 Å), 6 Al at 3.32 to 3.54 Å and 4 La (2 at 3.87 and 2 at 3.89 Å)", "Ga": "4 Al (2 at 2.62, 1 at 2.68 and 1 at 3.16 Å) and 5 La (2 at 3.21, 1 at 3.23 and 2 at 3.27 Å)", "Al": "4 Ga (2 at 2.62, 1 at 2.68 and 1 at 3.16 Å), 6 La at 3.32 to 3.54 Å and 2 Al at 3.37 Å"}, "lowest_mixture_of_other_formulas": [{"formula": "La3Ga4Al2", "space_group": "C2/m", "share_of_atoms": 0.75, "formation_energy_eV_per_atom": -0.731, "structure_is_from": "Alexandria"}, {"formula": "LaAl2", "space_group": "Fd-3m", "share_of_atoms": 0.25, "formation_energy_eV_per_atom": -0.541, "structure_is_from": "the Materials Project"}], "energy_above_that_mixture_meV_per_atom": 69}, "structure": {"cell": {"a": 7.367, "b": 4.345, "c": 8.8}, "sites": [["La", "4c", 0.008, 0.25, 0.1834], ["Ga", "4c", 0.2942, 0.25, 0.906], ["Al", "4c", 0.1558, 0.25, 0.5663]], "relaxed_in": "r²SCAN", "before_relaxation": {"source": "a calculated one from the Alexandria database", "space_group": "Pnma", "cell": {"a": 7.397, "b": 4.42, "c": 8.599}, "sites": [["La", "4c", 0.0046, 0.25, 0.1855], ["Ga", "4c", 0.3016, 0.25, 0.9058], ["Al", "4c", 0.171, 0.25, 0.5751]]}}, "notes_on_the_results": {"notes": ["The crystal lies 77 meV per atom above another structure of this formula, one built by analogy with a form of NdGaAl, in space group P-6m2. That structure has a formation energy of −0.691 eV per atom and 24.7 Å³ per atom, and is listed with 3 atoms in its primitive cell. On its own mesh of k-points, that structure's gap is zero in r²SCAN.", "No lower state came from starting with parallel or opposed spins. The first, coarse run had moments, which died in the relaxation."]}, "run_times": {"relaxation_and_ground_state": ["The learned potential PET-MAD, first guess at the structure, which DFT may not use (12 atoms): 11 s on 4 vCPUs (AMD EPYC).", "r²SCAN single point, 7 runs (12 atoms): from 16 s (108 k-points, light settings) to 99 s (108 k-points, spin-polarised, light settings) on 4 vCPUs (Intel Xeon), summing to 6.6 min.", "r²SCAN single point, 4 runs: from 7 s (12 atoms, 320 k-points) to 26 s (24 atoms, 54 k-points, spin-polarised, light settings) on 16 vCPUs, summing to 63 s.", "r²SCAN relaxation, 2 runs (12 atoms, 144 k-points, spin-polarised): 80 s (9 steps) and 1.7 min (10 steps) on 16 vCPUs (Intel Xeon).", "r²SCAN single point with band energies (12 atoms, 168 k-points, bands at 170 k-points): 20 s on 16 vCPUs (Intel Xeon).", "Together these used 98 vCPU-minutes."]}}